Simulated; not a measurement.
{"formula": "Al4Sb3As", "space_group": "P-43m", "property": "a dopant's or impurity's charge states, levels and formation energy", "of": {"defect": "interstitial Ti"}, "series": ["Guests between the atoms in Al4Sb3As (P-43m)", "Ti between the atoms in different crystals"], "results": {"r²SCAN+rVV10": {"method": {"name": "r²SCAN+rVV10 supercell at one k-point, searched from several starting structures in PBEsol, corrected for its size, and set against HSE06's band edges, with the energies of the states that are stable or nearly so from a larger supercell of 96 atoms at four k-points", "program": "VASP 6.6.1 for the supercells and the alignment of the band edges, and our DFT code for the host's permittivities, gap in HSE06 and competing phases, with our own scripts for the search, the relaxations and the size correction", "known_error": "As it's run here, against 10 measured levels of interstitials (all in Si or Ge), this method was 0.08 eV off on average, or 7% of the gap (18% at worst), where guessing mid-gap is 27% off. Any that it didn't find in the gap (2) count as at its edge. That passed our mark. The tests of the method as it's run here weren't blind: the calculation, and our rules for which values count, were refined after results on those cases had been seen, though nothing was fitted to them. Formation energies were checked only for 8 interstitial 3d metals in Si, and were 0.43 eV (16%) from measured ones on average, and mostly too low.", "formation_energies": "They are VASP's, all lowered by 0.05 eV, which is our DFT code's difference from it on single points at a charge of +1, each with its own elements. That is because VASP's PAW files here are lighter."}, "values": {"host_band_gap_in_HSE06_eV": 1.42, "stable_charges": [2, 1, 0], "further_charges_may_be_stable": true, "transition_levels": [{"charges": "+2/+1", "above_valence_band_eV": 0.38, "below_conduction_band_eV": 1.05}, {"charges": "+1/0", "above_valence_band_eV": null, "below_conduction_band_eV": null}], "formation_energy_with_fermi_level_at_valence_band_top_eV": {"+3": 0.93, "+2": 0.6, "+1": 0.97, "0": null}, "formation_energy_with_fermi_level_in_mid_gap_eV": 1.69, "growth_for_these_energies": {"favours_the_defect": "most", "chemical_potentials_from_elements_at_0_K_eV": {"Ti": -1.17}, "in_equilibrium_with": ["the phases into which the crystal would decompose, in its place", "solid TiAl₃", "solid AlAs from the Materials Project", "solid TiAs from the Materials Project"]}, "unpaired_electrons": {"+2": 2, "+1": 3}, "capture_of_a_carrier": {"check_of_the_relaxation_energy": {"method": "r²SCAN+rVV10 in VASP, on its own structures, corrected for each cell's size", "in_the_first_supercell_at_one_k_point_eV": 0.1, "in_96_atoms_with_four_k_points_eV": 0.1}, "charge_before": 2, "captures": "electron", "zero_phonon_line_eV": 1.05, "relaxation_energy_eV": 0.1, "mean_phonon_energy_meV": null, "huang_rhys_factor": null, "classical_barrier_to_nonradiative_capture_eV": null, "emission_peak_if_radiative_eV": 0.95, "emission_width_at_300_K_eV": 0.17}}, "bader_charges": {"method": "Bader's partition of r²SCAN+rVV10's density in our DFT code, on VASP's structures and spins, in units of e. They are usually much smaller than formal charges.", "by_the_cell's_charge": {"+2": {"guest": 1.15, "nearest_neighbours": [{"element": "Al", "count": 4, "mean_charge": 1.84, "in_the_perfect_crystal": 1.91}, {"element": "Sb", "count": 6, "mean_charge": -1.82, "in_the_perfect_crystal": -1.87}]}, "+1": {"guest": 0.96, "nearest_neighbours": [{"element": "Al", "count": 4, "mean_charge": 1.8, "in_the_perfect_crystal": 1.91}, {"element": "Sb", "count": 6, "mean_charge": -1.85, "in_the_perfect_crystal": -1.87}]}}}, "second_code": {"method": "Our DFT code repeated the stable states in r²SCAN+rVV10 as single points on VASP's structures and spins, with its own PAW files and its own energies of the elements. It then searched each for a lower electronic state, with the spin free and the atoms held. The structures, the band edges, any change in a larger supercell and any hydrogen-like estimate are taken from the first calculation, so those aren't checked.", "levels_above_valence_band": {"(+2/+1)": {"VASP_eV": 0.38, "dft_eV": 0.39, "difference_as_percent_of_the_gap": 1.1}}, "formation_energy_from_the_elements_in_mid_gap": {"VASP_eV": 0.56, "dft_eV": 0.52, "difference_as_percent": -8.5}, "search_by_charge": {"+2": "It found no state more than 0.05 eV lower.", "+1": "It found no state more than 0.05 eV lower."}}}, "HSE06": {"method": {"name": "HSE06 supercell at one k-point, with the atoms relaxed from where r²SCAN+rVV10 left them after a search in PBEsol, and corrected for its size, with r²SCAN+rVV10's changes of energy in a larger supercell of 96 atoms at four k-points", "program": "Our DFT code, after the semilocal runs in VASP 6.6.1, with our own scripts for the search, the relaxations and the size correction", "known_error": "As it's run here, against 9 measured levels of interstitials (all in Si or Ge), this method was 0.13 eV off on average, or 12% of the gap (28% at worst), where guessing mid-gap is 26% off. Any that it didn't find in the gap (2) count as at its edge. That missed our pass mark, since it lacked over a fifth of the levels. It gave no value for 1 more. The tests of the method as it's run here weren't blind: the calculation, and our rules for which values count, were refined after results on those cases had been seen, though nothing was fitted to them."}, "values": {"host_band_gap_eV": 1.42, "stable_charges": [2, 1, 0], "further_charges_may_be_stable": true, "transition_levels": [{"charges": "+2/+1", "above_valence_band_eV": 0.43, "below_conduction_band_eV": 0.99}, {"charges": "+1/0", "above_valence_band_eV": null, "below_conduction_band_eV": null}], "capture_of_a_carrier": {"check_of_the_relaxation_energy": {"method": "r²SCAN+rVV10 in VASP, on its own structures, corrected for each cell's size", "in_the_first_supercell_at_one_k_point_eV": 0.1, "in_96_atoms_with_four_k_points_eV": 0.1}, "charge_before": 2, "captures": "electron", "zero_phonon_line_eV": 0.99, "relaxation_energy_eV": 0.09, "mean_phonon_energy_meV": null, "huang_rhys_factor": null, "classical_barrier_to_nonradiative_capture_eV": null, "emission_peak_if_radiative_eV": 0.9, "emission_width_at_300_K_eV": 0.16}}}, "DD-RSH-CAM": {"method": {"name": "DD-RSH-CAM supercell at one k-point, with the atoms relaxed from where r²SCAN+rVV10 left them after a search in PBEsol, and corrected for its size, with r²SCAN+rVV10's changes of energy in a larger supercell of 96 atoms at four k-points", "program": "Our DFT code, after the semilocal runs in VASP 6.6.1, with our own scripts for the search, the relaxations and the size correction", "known_error": "As it's run here, against 9 measured levels of interstitials (all in Si or Ge), this method was 0.23 eV off on average, or 20% of the gap (54% at worst), and mostly too high, where guessing mid-gap is 26% off. Any that it didn't find in the gap (2) count as at its edge. That missed our pass mark, since it lacked over a fifth of the levels. It gave no value for 1 more. The tests of the method as it's run here weren't blind: the calculation, and our rules for which values count, were refined after results on those cases had been seen, though nothing was fitted to them."}, "values": {"host_band_gap_eV": 1.47, "stable_charges": [2, 1, 0], "further_charges_may_be_stable": true, "transition_levels": [{"charges": "+2/+1", "above_valence_band_eV": 0.63, "below_conduction_band_eV": 0.85}, {"charges": "+1/0", "above_valence_band_eV": null, "below_conduction_band_eV": null}], "capture_of_a_carrier": {"check_of_the_relaxation_energy": {"method": "r²SCAN+rVV10 in VASP, on its own structures, corrected for each cell's size", "in_the_first_supercell_at_one_k_point_eV": 0.1, "in_96_atoms_with_four_k_points_eV": 0.1}, "charge_before": 2, "captures": "electron", "zero_phonon_line_eV": 0.85, "relaxation_energy_eV": 0.1, "mean_phonon_energy_meV": null, "huang_rhys_factor": null, "classical_barrier_to_nonradiative_capture_eV": null, "emission_peak_if_radiative_eV": 0.75, "emission_width_at_300_K_eV": 0.17}}}}, "agreement": "The functionals r²SCAN+rVV10, HSE06 and DD-RSH-CAM agree that this defect can turn positive (a donor level), and that it is stable at a charge of +2, +1 and 0. A level counts here however deep it is, and needn't dope the crystal. Further charges may be stable in each. The one level that can be compared is (+2/+1): r²SCAN+rVV10, HSE06 and DD-RSH-CAM put it 27%, 30% and 43% of the way up their gaps, and differ by 16% of the gap. Levels that aren't settled in r²SCAN+rVV10, HSE06 and DD-RSH-CAM are left out of this comparison, and may differ more. These results aren't independent: the hybrids start from r²SCAN+rVV10's structures and spins, or from each other's, and try no other charge, and r²SCAN+rVV10 takes HSE06's band edges.", "formation_energy_from_the_elements_in_mid_gap": {"about": "The guest comes from its element at 0 K, and any atom that it replaces returns to its own, so no compound limits their chemical potentials. The Fermi level is in the middle of HSE06's gap, and each method has its own lowest charge there. The elements have r²SCAN's structures and magnetic orders in each method, but for weak moments and moves worth under 0.05 eV, and any change that r²SCAN found in a larger supercell is added in each. Unless it's noted otherwise, the r²SCAN and rev-vdW-DF2 values are VASP's, shifted by our DFT code's difference from it on single points in r²SCAN. The HSE06 value comes from the same code and supercells as its levels, with no dispersion forces. The rev-vdW-DF2 value comes from single points in VASP on r²SCAN's structures and spins, at each charge within 0.5 eV of the lowest in r²SCAN. HSE06's and rev-vdW-DF2's formation energies haven't been checked against measurements.", "r²SCAN+rVV10": {"program": "VASP, shifted towards our DFT code", "charge": 1, "energy_eV": 0.52}, "HSE06": {"no_value": "It isn't settled in this method."}, "rev-vdW-DF2": {"program": "VASP, shifted towards our DFT code", "charge": 1, "energy_eV": 0.97}, "agreement": {"on_the_sign": "they agree", "spread_eV": 0.45, "spread_as_percent_of_the_mean_size": 60}}, "explaining_quantities": {"about": "These are for the first supercell, and the charges that came out stable, except those whose energy is only an estimate. Each functional relaxes from the last one's structure, and stops once it's predicted to gain under 8 meV more (16 in r²SCAN, after its first step), so distances may be a few hundredths of an Å off its own minimum, or still the last one's. One k-point can split bonds that should be equal, by as much as 6% for a soft centre in a narrow gap, and so a splitting of that size doesn't show a real distortion. A guest's move off its site may be false too. Orbitals are Kohn–Sham ones at the supercell's one k-point, which misses the band edges, and count from that functional's own valence-band top with no correction for the cell's charge, so they aren't transition levels. The nearest atoms needn't all be bonded.", "host_band_edges_on_r²SCAN+rVV10's_structure_with_the_mean_potentials_aligned": {"r²SCAN+rVV10": {"valence_band_top_eV": 0.0, "conduction_band_bottom_eV": 1.13}, "HSE06": {"valence_band_top_eV": -0.26, "conduction_band_bottom_eV": 1.17}}, "host_static_permittivity_in_r²SCAN_principal_values": [11.3, 11.3, 11.3], "r²SCAN+rVV10": {"moments_and_shares": "within VASP's atomic spheres", "by_charge": {"+2": {"no_atom_moved_in_this_functional": true, "nearest_atoms_Å": {"Al": [2.83, 2.84, 2.85, 2.86], "Sb": [2.98, 2.99, 2.99, 3.0, 3.03, 3.04]}, "largest_move_of_a_host_atom_Å": 0.15, "the_cell's_moment_μB": 2, "moment_on_the_guest_μB": 1.45, "highest_filled_orbital": {"eV": -0.06, "percent_on_the_guest": 77}, "lowest_empty_orbital": {"eV": 0.58, "percent_on_the_guest": 82}}, "+1": {"nearest_atoms_Å": {"Al": [2.79, 2.79, 2.81, 2.81], "Sb": [3.03, 3.03, 3.03, 3.04, 3.04, 3.04]}, "largest_move_of_a_host_atom_Å": 0.09, "the_cell's_moment_μB": 3, "moment_on_the_guest_μB": 1.82, "highest_filled_orbital": {"eV": 0.49, "percent_on_the_guest": 80}, "lowest_empty_orbital": {"eV": 1.45, "percent_on_the_guest": 24}}}}, "HSE06": {"moments_and_shares": "Hirshfeld's and Voronoi's, in our DFT code", "by_charge": {"+2": {"nearest_atoms_Å": {"Al": [2.83, 2.84, 2.85, 2.87], "Sb": [2.99, 3.0, 3.01, 3.02, 3.03, 3.04]}, "largest_move_of_a_host_atom_Å": 0.16, "the_cell's_moment_μB": 2, "moment_on_the_guest_μB": 1.58, "highest_filled_orbital": {"eV": -0.4, "percent_on_the_guest": 40}, "lowest_empty_orbital": {"eV": 1.33, "percent_on_the_guest": 52}}, "+1": {"no_atom_moved_in_this_functional": true, "nearest_atoms_Å": {"Al": [2.78, 2.79, 2.8, 2.8], "Sb": [3.03, 3.03, 3.04, 3.04, 3.04, 3.04]}, "largest_move_of_a_host_atom_Å": 0.09, "the_cell's_moment_μB": 3, "moment_on_the_guest_μB": 2.0, "highest_filled_orbital": {"eV": 0.31, "percent_on_the_guest": 56}, "lowest_empty_orbital": {"eV": 1.81, "percent_on_the_guest": 6}}}}, "DD-RSH-CAM": {"moments_and_shares": "Hirshfeld's and Voronoi's, in our DFT code", "by_charge": {"+2": {"nearest_atoms_Å": {"Al": [2.83, 2.84, 2.85, 2.9], "Sb": [3.0, 3.0, 3.01, 3.03, 3.04, 3.04]}, "largest_move_of_a_host_atom_Å": 0.19, "the_cell's_moment_μB": 2, "moment_on_the_guest_μB": 1.63, "highest_filled_orbital": {"eV": -0.61, "percent_on_the_guest": 14}, "lowest_empty_orbital": {"eV": 1.59, "percent_on_the_guest": 31}}, "+1": {"no_atom_moved_in_this_functional": true, "nearest_atoms_Å": {"Al": [2.79, 2.79, 2.8, 2.8], "Sb": [3.03, 3.03, 3.04, 3.04, 3.04, 3.04]}, "largest_move_of_a_host_atom_Å": 0.09, "the_cell's_moment_μB": 3, "moment_on_the_guest_μB": 2.03, "highest_filled_orbital": {"eV": 0.19, "percent_on_the_guest": 54}, "lowest_empty_orbital": {"eV": 1.87, "percent_on_the_guest": 6}}}}}, "structure": {"host": {"relaxed_in": "r²SCAN+rVV10", "relaxed_by": "our DFT code", "cell": {"a": 6.035}, "sites": [["Al", "4e", 0.2401, 0.2401, 0.2401], ["Sb", "3c", 0, 0.5, 0.5], ["As", "1a", 0, 0, 0]], "starting_structure": "an ordered model of a disordered alloy, made by putting other elements into a structure from the Materials Project or the Crystallography Open Database and relaxing it with the learned potential PET-OMat"}, "defect_in_r²SCAN+rVV10": {"supercell_vectors_Å": [[-6.035, -6.035, 6.035], [-6.035, 6.035, 6.035], [-6.035, 0.0, -12.07]], "the_16_nearest_atoms_from_the_guest_by_charge_Å": {"+2": [["Al", 1.61, 1.67, -1.63], ["Al", -1.63, 1.67, 1.63], ["Al", -1.65, -1.67, -1.62], ["Al", 1.64, -1.68, 1.63], ["Sb", 2.98, 0.01, 0.0], ["Sb", 0.02, 0.01, 2.99], ["Sb", -0.03, 0.01, -2.99], ["Sb", -3.0, 0.01, 0.01], ["Sb", -0.01, -3.03, 0.0], ["Sb", -0.01, 3.04, 0.01], ["Al", 1.56, -1.57, -4.46], ["Al", 4.44, 1.62, 1.58], ["Al", -1.57, -1.56, 4.47], ["Al", 4.47, -1.57, -1.56], ["Al", -4.45, 1.61, -1.57], ["Al", 1.59, 1.61, 4.46]], "+1": [["Al", 1.61, 1.61, -1.61], ["Al", -1.61, 1.61, 1.62], ["Al", -1.63, -1.62, -1.62], ["Al", 1.62, -1.62, 1.62], ["Sb", 0.0, -3.03, 0.0], ["Sb", -0.02, 0.0, -3.03], ["Sb", 0.0, 3.03, 0.0], ["Sb", 3.04, 0.0, 0.0], ["Sb", 0.01, 0.0, 3.04], ["Sb", -3.04, 0.0, 0.0], ["Al", 1.57, -1.57, -4.47], ["Al", -1.59, 4.46, -1.58], ["Al", 1.59, 4.46, 1.59], ["Al", -1.58, -1.57, 4.47], ["Al", 4.46, 1.6, 1.59], ["Al", -4.47, 1.59, -1.58]]}}}, "notes": {"on all the methods": ["Charges from +4 to −2 were calculated, in a supercell of 48 atoms whose images lie 10.5 Å apart. There, at one mean-value k-point, away from Γ, VASP relaxed 134 defect structures with PBEsol, and then, with r²SCAN+rVV10, the best at each charge that the defect held. A relaxation stops, often at its first step in the second functional, once it is predicted to gain under 4 meV more in the first or 8 meV in the second (16 after its first step), and that gain is counted. One that runs out of steps may have up to 50 meV left. The size correction (after Kumagai and Oba) uses a static permittivity of 11.3. Of the structures in PBEsol, 96 began from random places, at charges of +3, +2, +1 and 0. An earlier best structure at each such charge was also relaxed further in PBEsol, towards a tolerance of 0.2 meV. Where PBEsol left other forms near the best there, the lowest few were relaxed in r²SCAN+rVV10 too. That stage found no clearly lower state that is counted.", "Only its likeliest places and some random ones were calculated, so a lower one may have been missed.", "A guest that takes a host atom's site, and leaves that atom between the others, can count as this defect too, but the search often misses such forms. The values aren't compared with those of the two as separate defects, which may cost less.", "Only the nearest neighbours are listed, so longer bonds may be left out.", "Every value leaves out spin–orbit coupling, which in r²SCAN+rVV10 narrows the host's gap by 0.18 eV (16%).", "The host was relaxed with its symmetry kept. On a coarser k-mesh that both codes took, VASP's gap with the supercell's PAW files differs from our DFT code's in HSE06 by +0.018 eV (+1.3%), and in DD-RSH-CAM by +0.088 eV (+6.0%). The conduction-band bottom is set by our DFT code's gap, so depths below it from VASP's cells would change by as much against VASP's own.", "DD-RSH-CAM's share of exact exchange comes from the electronic permittivity in r²SCAN, and wasn't made self-consistent. Fitted to the screening in the random-phase approximation on r²SCAN's bands, its inverse range is 1.16 Å⁻¹.", "The search can still miss a lower structure. In 91 settled defects of a random sample, twelve further random starting structures at each charge that they held lowered the least energy at some Fermi level by over 0.1 eV in 11, in r²SCAN's first supercell. The median of those falls was 0.4 eV (17% of the gap), and the largest 1.9 eV. Counting unstable charges too, 27 of 424 states fell by over 0.1 eV. This record's search had one more round than was tested there, and how often that still misses a structure wasn't measured.", "To scale any error here, 0.1 eV is 7% of this crystal's gap in HSE06. The tests and other runs of ours that the methods' notes cite mostly used earlier builds of the programs."], "on r²SCAN+rVV10": ["Aligned by the mean electrostatic potential, HSE06's valence-band top lies 0.26 eV below r²SCAN+rVV10's, and its conduction-band bottom 0.04 eV above r²SCAN+rVV10's, whose gap is 1.13 eV with the supercell's settings. Unless it is said below, a deep level stays put while those edges move, so its depth changes by that edge's shift.", "With r²SCAN+rVV10, VASP also relaxed the states that are stable or nearly so in a larger supercell, of 96 atoms whose images lie 14.8 Å apart, and corrected them likewise. That changed their energies by +0.03 eV at +2, +0.02 eV at +1 and +0.17 eV at 0. In that cell they and the perfect crystal were last relaxed with four k-points in place of one, which by itself changed their energies by up to 0.04 eV, except that a state with a trapped or a widely spread carrier kept one, and takes that change from a state without it. The results include those changes, while the structures and the relaxation that follows a capture are the first cell's. Any other charge takes the change of the nearest one that was repeated. Counting from the valence-band top, the first cell alone gave (+2/+1) at 0.39 eV; (+1/0) not settled.", "The level (+1/0) isn't given: a further electron may well be held like the one before it, but this method can't show how deeply. It isn't known whether the defect can turn negative.", "At a charge of +2, with two unpaired electrons and 95% of the atoms' spin on one Ti, it has 4 Al at 2.83 to 2.86 Å and 6 Sb at 2.98 to 3.04 Å. At a charge of +1, with three unpaired electrons and 93% of the atoms' spin on one Ti, it has 4 Al at 2.80 Å and 6 Sb at 3.04 Å.", "These energies put the crystal 26 meV per atom above its competing phases of other formulas, which is within the functional's error, so it is taken as level with them, which narrows the chemical potentials' range or fixes them. From its element at 0 K, whatever else that would form, it costs 1.17 eV less.", "At a charge of +2 the defect can capture an electron from the conduction-band bottom, which frees 1.05 eV. The atoms then move, by 1.5 amu^½ Å in mass-weighted distance, and give 0.10 eV to phonons, so the emission peaks at 0.95 eV. Of that relaxation, 0.02 eV is the correction for the cell's size, mostly for the ions' polarisation beyond it. The motion and its forces are only those within the cell. They relax too little within the cell for the phonons' energy to be told from noise, but by a classical estimate the band is 0.17 eV wide at half its height at 300 K. As it came, that energy is 31 meV, for a Huang–Rhys factor of 3.1, which is only for information. The two states' parabolas cross 2.3 eV up, which is the classical barrier to capture without light. Any error in HSE06's gap passes into these energies. This isn't the light of a transition within Ti's own d or f shells, which wasn't calculated. With so little relaxation the barrier can't be told from noise either. In our tests of an earlier version of this method in GaN, emission peaks were 0.15 to 0.9 eV too low, or 4 to 26% of its gap.", "Where Ti has a partly filled d or f shell, its levels are less sure, since r²SCAN misplaces such a shell.", "These further numbers aren't settled. By r²SCAN+rVV10's own states, at +4, +3, +2, +1, 0, −1 and −2, (+1/0) lies 0.33 eV inside the conduction band. A carrier in a wide orbital is counted from its band edge there, and moves with it from r²SCAN to HSE06. The energy of so spread an electron depends on the cell. At its one k-point, the perfect crystal's lowest empty level lies 0.52 eV above the conduction-band bottom.", "These numbers aren't settled, and are only for information. With the Fermi level at the valence-band top, the formation energy came out at 2.38 eV or less at a charge of 0. A bound isn't a run's energy, but that of the next charge with a weakly bound carrier added.", "With the Fermi level at the valence-band top, the formation energy is 1.85 eV at a charge of +4, 4.57 eV at −1 and 6.73 eV at −2. By these runs those charges are never stable, and in a larger cell the defect may not keep them.", "The size correction reaches 1.6 eV in the first supercell, so the energy at a charge of +3 is less sure.", "The chemical potentials rest on energies at 0 K in r²SCAN+rVV10, by our DFT code, of the elements, the host and any competing phases, each relaxed within its symmetry and searched for lower magnetic states in small cells. Those phases were picked from lists of known and predicted crystals by earlier calculations and learned potentials' estimates, so one may have been missed. Unmeasured cells that seem to be only the host with a little of the guest weren't counted."], "on HSE06": ["Our DFT code then relaxed the perfect cell and eight of the defect's structures in HSE06, on the same lattice but without dispersion forces. The perfect cell's atoms moved by up to 0.01 Å, which gained 0.00 eV, and the defect's structures were given the same moves beforehand. The valence-band top and the gap of 1.42 eV are HSE06's by our DFT code for the crystal's own cell, whose atoms were relaxed likewise, but on a k-mesh and with its symmetry kept. That hardly changed the gap.", "At each structure's end our DFT code searched for a lower electronic state, with the net spin free. The atoms were held in that search, so it can miss a state that is lower only once they have moved. For the states that count it found none more than 0.03 eV lower.", "With r²SCAN+rVV10, VASP also relaxed the states that are stable or nearly so in a larger supercell, of 96 atoms whose images lie 14.8 Å apart, and corrected them likewise. That changed their energies by +0.03 eV at +2, +0.02 eV at +1 and +0.17 eV at 0. In that cell they and the perfect crystal were last relaxed with four k-points in place of one, which by itself changed their energies by up to 0.04 eV, except that a state with a trapped or a widely spread carrier kept one, and takes that change from a state without it. HSE06 wasn't run in that cell, and its energies at those charges are given the same changes. Any other charge takes the change of the nearest one that was repeated.", "As the Fermi level rises through the gap, the defect's charge goes from +2 to +1, then 0. (+2/+1) lies 0.43 eV above the valence-band top and 0.99 eV below the conduction-band bottom. (+1/0) isn't settled: at a charge of 0, a further electron may well be held like the one before it, but this method can't show by how much. It isn't known whether the defect can turn negative.", "Counting from the valence-band top, the study from r²SCAN+rVV10's energies, in the same gap, has (+2/+1) at 0.38 eV; (+1/0) not settled.", "At a charge of +2, with two unpaired electrons and 79% of the atoms' spin on one Ti, it has 4 Al at 2.83 to 2.87 Å and 6 Sb at 2.99 to 3.04 Å. At a charge of +1, with three unpaired electrons and 67% of the atoms' spin on one Ti, it has 4 Al at 2.79 Å and 6 Sb at 3.04 Å.", "The defect's own relaxation in HSE06 gained 0.02 eV at +4, 0.01 eV at +3, 0.01 eV at +2, 0.00 eV at +1, 0.01 eV at 0, 0.01 eV at −1 and 0.00 eV at −2.", "At a charge of +2 the defect can capture an electron from the conduction-band bottom, which frees 0.99 eV. The atoms then move, by 1.3 amu^½ Å in mass-weighted distance, and give 0.09 eV to phonons, so the emission peaks at 0.90 eV. They relax too little within the cell for the phonons' energy to be told from noise, but by a classical estimate the band is 0.16 eV wide at half its height at 300 K. As it came, that energy is 35 meV, for a Huang–Rhys factor of 2.5, which is only for information. The two states' parabolas cross 2.3 eV up, which is the classical barrier to capture without light. Any error in HSE06's gap passes into these energies. This isn't the light of a transition within Ti's own d or f shells, which wasn't calculated. With so little relaxation the barrier can't be told from noise either. This hybrid's light, as it's calculated here, wasn't checked against measurement.", "Where Ti has a partly filled d or f shell, its levels are less sure, since its starting structures and spins come from semilocal functionals, and a hybrid too can misplace such a shell.", "These further numbers aren't settled. By HSE06's own states, at +4, +3, +2, +1, 0, −1 and −2, (+1/0) lies 0.31 eV inside the conduction band. The energy of so spread an electron depends on the cell. At its one k-point, the perfect crystal's lowest empty level lies 0.56 eV above the conduction-band bottom, and the electron gains up to 0.10 eV by exchange with itself."], "on DD-RSH-CAM": ["Our DFT code then relaxed the perfect cell and eight of the defect's structures in DD-RSH-CAM, on the same lattice but without dispersion forces. The perfect cell's atoms hardly moved. The valence-band top and the gap of 1.47 eV are DD-RSH-CAM's by our DFT code for the crystal's own cell, whose atoms were relaxed likewise, but on a k-mesh and with its symmetry kept. That hardly changed the gap. DD-RSH-CAM's share of exact exchange falls from 100% at short range to 10% at long range, which is the inverse of the crystal's electronic permittivity, and is half way between at 0.4 Å.", "At each structure's end our DFT code searched for a lower electronic state, with the net spin free. The atoms were held in that search, so it can miss a state that is lower only once they have moved. At a charge of +4 it found a state 0.24 eV lower, with a net moment of 0.0 μB, which isn't counted, since a carrier is in a band or a wide orbital there, which gains too much by exchange with itself in so small a cell.", "With r²SCAN+rVV10, VASP also relaxed the states that are stable or nearly so in a larger supercell, of 96 atoms whose images lie 14.8 Å apart, and corrected them likewise. That changed their energies by +0.03 eV at +2, +0.02 eV at +1 and +0.17 eV at 0. In that cell they and the perfect crystal were last relaxed with four k-points in place of one, which by itself changed their energies by up to 0.04 eV, except that a state with a trapped or a widely spread carrier kept one, and takes that change from a state without it. DD-RSH-CAM wasn't run in that cell, and its energies at those charges are given the same changes. Any other charge takes the change of the nearest one that was repeated.", "As the Fermi level rises through the gap, the defect's charge goes from +2 to +1, then 0. (+2/+1) lies 0.63 eV above the valence-band top and 0.85 eV below the conduction-band bottom. (+1/0) isn't settled: at a charge of 0, a further electron may well be held like the one before it, but this method can't show by how much. It isn't known whether the defect can turn negative.", "Counting from the valence-band top, the study from r²SCAN+rVV10's energies, in HSE06's gap of 1.4 eV, has (+2/+1) at 0.38 eV; (+1/0) not settled. That puts (+2/+1) 1.05 eV below HSE06's conduction-band bottom.", "At a charge of +2, with two unpaired electrons and 81% of the atoms' spin on one Ti, it has 4 Al at 2.83 to 2.90 Å and 6 Sb at 3.00 to 3.04 Å. At a charge of +1, with three unpaired electrons and 68% of the atoms' spin on one Ti, it has 4 Al at 2.80 Å and 6 Sb at 3.04 Å.", "The defect's own relaxation in DD-RSH-CAM gained 0.02 eV at +4, 0.02 eV at +3, 0.03 eV at +2, 0.00 eV at +1, 0.01 eV at 0, 0.02 eV at −1 and 0.01 eV at −2.", "At a charge of +2 the defect can capture an electron from the conduction-band bottom, which frees 0.85 eV. The atoms then move, by 1.4 amu^½ Å in mass-weighted distance, and give 0.10 eV to phonons, so the emission peaks at 0.75 eV. Of that relaxation, 0.02 eV is the correction for the cell's size, mostly for the ions' polarisation beyond it. The motion and its forces are only those within the cell. They relax too little within the cell for the phonons' energy to be told from noise, but by a classical estimate the band is 0.17 eV wide at half its height at 300 K. As it came, that energy is 34 meV, for a Huang–Rhys factor of 2.8, which is only for information. The two states' parabolas cross 1.5 eV up, which is the classical barrier to capture without light. Any error in DD-RSH-CAM's gap passes into these energies. This isn't the light of a transition within Ti's own d or f shells, which wasn't calculated. With so little relaxation the barrier can't be told from noise either. This hybrid's light, as it's calculated here, wasn't checked against measurement.", "Where Ti has a partly filled d or f shell, its levels are less sure, since its starting structures and spins come from semilocal functionals, and a hybrid too can misplace such a shell.", "These further numbers aren't settled. By DD-RSH-CAM's own states, at +4, +3, +2, +1, 0, −1 and −2, (+1/0) lies 0.25 eV inside the conduction band. The energy of so spread an electron depends on the cell. At its one k-point, the perfect crystal's lowest empty level lies 0.55 eV above the conduction-band bottom, and the electron gains up to 0.17 eV by exchange with itself."]}, "run_times": ["HSE06 single point, with a search for lower states, in our DFT code, 2 runs (48 to 49 atoms): 194 to 206 s each on 8 vCPUs (Intel Xeon).", "HSE06 relaxation, with a search for lower states, in our DFT code, 9 runs (48 to 49 atoms): 167 to 864 s each on 8 vCPUs (AMD EPYC, Intel Xeon).", "HSE06 band edges of the host in our DFT code, 2 runs (8 atoms): 10 to 18 s each on 16 vCPUs (Intel Xeon).", "HSE06 relaxation of the host's own cell in our DFT code (8 atoms): 12 s on 8 vCPUs (Intel Xeon).", "DD-RSH-CAM single point, with a search for lower states, in our DFT code, 2 runs (48 to 49 atoms): 410 to 481 s each on 8 vCPUs (Intel Xeon).", "DD-RSH-CAM relaxation, with a search for lower states, in our DFT code, 9 runs (48 to 49 atoms): 150 to 1,113 s each on 8 vCPUs (AMD EPYC, Intel Xeon).", "DD-RSH-CAM band edges of the host in our DFT code, 2 runs (8 atoms): 21 to 41 s each on 16 vCPUs (Intel Xeon).", "DD-RSH-CAM relaxation of the host's own cell in our DFT code (8 atoms): 22 s on 8 vCPUs (Intel Xeon).", "HSE06 single point of a reference in our DFT code (2 atoms): 21 s on 8 vCPUs (AMD EPYC).", "r²SCAN+rVV10 single point, with a search for lower states, in our DFT code, 3 runs (48 to 49 atoms): 51 to 107 s each on 8 vCPUs (AMD EPYC, Intel Xeon).", "r²SCAN+rVV10 single point of a reference in our DFT code (2 atoms): 9 s on 8 vCPUs (AMD EPYC)."]}